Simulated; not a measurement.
{"formula": "Sr6GaN2", "space_group": "C2/m", "property": "magnetic ground state among collinear orders", "method": {"name": "r²SCAN+rVV10", "program": "dft", "known_error": "On metals with no moment on V to Ni or in an f shell in our tests, it told rightly whether a magnet has a net moment or is an antiferromagnet in 4 of 7, gave moments to 7 of 18 that have no magnetic order, and made weak magnets' moments several times too large. Its competing phases and elements may have used any of our builds. Put on one zero, their energies agreed within 0.13 meV per atom in nine of ten, but about one magnetic run in fifty ended in another state."}, "notes": ["The moments are spins alone, and a site's is that within a sphere whose radius is about 0.4 of its atom's shortest bond.", "The polarisation is averaged over about 0.1 eV.", "r²SCAN+rVV10 can give a metal moments that are too large, or that the real one lacks, and can choose the wrong order."], "caution": "Some of these results are doubtful; see the notes after them.", "values": {"magnetic_order": "ferromagnetic", "kind_of_order_is_decided_in_this_method": false, "net_moment_μB_per_formula_unit": 0.8, "magnetisation_T": 0.032, "site_moments_μB": {"Ga": 0.27}, "spin_polarisation_at_fermi_level_percent": 33, "list_of_orders": [{"order": "parallel spins", "energy_meV_per_magnetic_atom": 0}, {"order": "spins opposed in none of the Ga–Ga pairs at 5.31 Å, all at 7.08 Å and all at 8.93 Å", "energy_meV_per_magnetic_atom": 2.8}, {"order": "spins opposed in half of the Ga–Ga pairs at 5.31 Å, 1/4 at 7.08 Å and 3/4 at 8.93 Å", "energy_meV_per_magnetic_atom": 54}, {"order": "spins opposed in none of the Ga–Ga pairs at 5.31 Å, none at 7.08 Å and all at 8.93 Å", "energy_meV_per_magnetic_atom": 80}]}, "structure": {"cell": {"a": 13.122, "b": 5.312, "c": 9.455, "beta": 118.79}, "sites": [["Sr", "4i", 0.019, 0, 0.6787], ["Sr", "4i", 0.2951, 0, 0.4243], ["Sr", "4i", 0.3339, 0, 0.8808], ["Ga", "2a", 0, 0, 0], ["N", "4i", 0.1785, 0, 0.5872]], "relaxed_in": "r²SCAN+rVV10", "starting_structure": "a calculated one from the Alexandria database"}, "ground_state": {"method": "r²SCAN+rVV10", "program": "dft", "energy_above_hull_meV_per_atom": 76}, "notes_on_the_results": {"notes": ["By their coarse meshes of k-points, the list's energies can be several meV off.", "The magnetic order is undecided, since the lowest states are too close to rank with confidence. One of them has opposed spins and no net moment, and the values are for another.", "No state is clearly lower than this one, of those found from seven collinear starts. The list's distances and energies, per Ga, are from rougher runs with fewer k-points, on the structure relaxed from parallel spins. With the full k-points, and relaxed only where that promised a gain, the best other state lies 0.1 meV per Ga lower. That is so slight that parallel spins are shown by convention. The list leaves out further states, from +92 up."]}}